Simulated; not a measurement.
{"formula": "BiOCl", "space_group": "P4/nmm", "property": "shifts of the vibrations at Γ with pressure", "method": {"name": "harmonic modes at Γ, from force constants by displacements in r²SCAN+rVV10, in cells with 2% less and more volume, with the shape and atoms relaxed", "program": "The DFT code, with our own scripts for the modes and their slopes", "known_error": "In our tests on 14 insulators without moments, half of 62 measured slopes, all under 10 cm⁻¹ per GPa, were met within 0.4, and nine in ten within 1.1."}, "notes": ["A Grüneisen parameter is −d ln ν/d ln V, and a slope is that times the frequency over the bulk modulus, both at zero pressure and 0 K.", "In our tests, two codes' Grüneisen parameters differed by up to 0.15 for lines above 170 cm⁻¹, and mostly by up to 0.4 for those from 90 to 150, and none under 90 was compared. For a line near 90 cm⁻¹ that pressure softens fast, they were −5.9 and −4.4.", "Polar modes are taken at their transverse frequencies.", "The vibrations are calculated without spin–orbit coupling, which can shift them with such heavy atoms.", "The remaining notes are on the crystal's structure and ground state.", "Without spin–orbit coupling, a wide gap in r²SCAN+rVV10 of an oxide of Bi is typically within about 10% of the measured edge of absorption.", "With spin–orbit coupling a gap in r²SCAN+rVV10 is usually too narrow, so it needn't be nearer the real one than the gap without."], "structure": {"origin_choice": 2, "cell": {"a": 3.887, "c": 7.377}, "sites": [["Bi", "2c", 0.25, 0.25, 0.17], ["O", "2a", 0.75, 0.25, 0], ["Cl", "2c", 0.25, 0.25, 0.6492]], "relaxed_in": "r²SCAN+rVV10", "starting_structure": "a measured one from the Crystallography Open Database"}, "values": {"highest_mode_slope_cm-1_per_GPa": 1.3, "highest_mode_gruneisen_parameter": 0.14, "least_gruneisen_parameter_of_modes_from_50_cm-1": 0.14, "modes": [{"frequency_cm-1": 70, "symmetry": "Eg", "allowed_in": "Raman", "gruneisen_parameter": 1.7, "slope_cm-1_per_GPa": 2.3, "kinetic_energy_and_motion": "Bi 100%"}, {"frequency_cm-1": 88, "symmetry": "Eu", "allowed_in": "infrared", "gruneisen_parameter": 3.9, "slope_cm-1_per_GPa": 6.8, "kinetic_energy_and_motion": "Cl 79%, Bi 17%"}, {"frequency_cm-1": 135, "symmetry": "A2u", "allowed_in": "infrared", "gruneisen_parameter": 0.9, "slope_cm-1_per_GPa": 2.4, "kinetic_energy_and_motion": "Cl 84%, Bi 16%"}, {"frequency_cm-1": 149, "symmetry": "A1g", "allowed_in": "Raman", "gruneisen_parameter": 1.4, "slope_cm-1_per_GPa": 4.1, "kinetic_energy_and_motion": "Bi 78%, Cl 22%"}, {"frequency_cm-1": 151, "symmetry": "Eg", "allowed_in": "Raman", "gruneisen_parameter": 3.2, "slope_cm-1_per_GPa": 9.4, "kinetic_energy_and_motion": "Cl 100%"}, {"frequency_cm-1": 203, "symmetry": "A1g", "allowed_in": "Raman", "gruneisen_parameter": 1.1, "slope_cm-1_per_GPa": 4.3, "kinetic_energy_and_motion": "Cl 78%, Bi 22%"}, {"frequency_cm-1": 291, "symmetry": "Eu", "allowed_in": "infrared", "gruneisen_parameter": 0.77, "slope_cm-1_per_GPa": 4.3, "kinetic_energy_and_motion": "O 90%; stretches Bi–O"}, {"frequency_cm-1": 404, "symmetry": "B1g", "allowed_in": "Raman", "gruneisen_parameter": 0.46, "slope_cm-1_per_GPa": 3.6, "kinetic_energy_and_motion": "O 100%; stretches Bi–O"}, {"frequency_cm-1": 452, "symmetry": "Eg", "allowed_in": "Raman", "gruneisen_parameter": 0.46, "slope_cm-1_per_GPa": 4.0, "kinetic_energy_and_motion": "O 100%; stretches Bi–O"}, {"frequency_cm-1": 487, "symmetry": "A2u", "allowed_in": "infrared", "gruneisen_parameter": 0.14, "slope_cm-1_per_GPa": 1.3, "kinetic_energy_and_motion": "O 93%; stretches Bi–O"}], "bulk_modulus_GPa": 51, "percent_change_of_axes_for_1_percent_of_volume": {"a": 0.1, "c": 0.8}}, "measured": ["Measured on BiClO (P4/nmm): bulk modulus 54 GPa (nanostructure, high-pressure X-ray diffraction)."], "ground_state": {"method": "r²SCAN+rVV10", "program": "dft", "energy_above_hull_meV_per_atom": 0, "magnetic_order": "none"}, "notes_on_the_results": {"notes": ["A separate calculation of its harmonic spectrum, by frozen waves, found no imaginary mode at its own wavevectors."]}, "run_times": {"this_property": ["r²SCAN+rVV10 relaxation in a fixed cell, 7 runs (6 atoms, 384 k-points): from 12 s (2 steps) to 28 s (4 steps) on 4 vCPUs (AMD EPYC), summing to 2.0 min.", "r²SCAN+rVV10 finite-difference Γ-point phonons with their ground state, 3 runs (6 atoms, 72 k-points): 35 to 41 s each on 4 vCPUs (Intel Xeon), summing to 1.9 min.", "Together these used 15 vCPU-minutes."]}}